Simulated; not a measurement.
{"material": "Hf0.5Zr0.5O2 with Al on 6.25% of the cation sites, Ge on 3.12% of the cation sites and compensating vacancies on 1.56% of the O sites, stress-free", "wanted": "its permittivity, stiffness and piezoelectric constants", "series": ["Hf0.5Zr0.5O2 with 2 Al on cation sites, 1 X on cation sites and 1 anion vacancy, in a cell of 32 formula units, stress-free: the element X changes", "Fluorite oxides with 2 Al on cation sites, 1 Ge on cation sites and 1 anion vacancy, in a cell of 32 formula units, stress-free: the host changes", "Hf0.5Zr0.5O2 with 2 X on cation sites, 1 Ge on cation sites and 1 anion vacancy, in a cell of 32 formula units, stress-free: the element X changes", "Hf0.5Zr0.5O2 with 2n Al on cation sites, n Ge on cation sites and n anion vacancies, in a cell of 32 formula units, stress-free: the number n changes"], "method": "Plane-wave PAW DFT in our DFT code, at 0 K, in a neutral periodic cell of 32 formula units, Zr15Hf14Al2GeO63, with a smooth cutoff centred at 570 eV (510 in HSE06). Structures were searched with the learned potential PET-MAD, and relaxed on the forces of r²SCAN+rVV10. The cations are in one fixed quasi-random arrangement. Vacancies and guest anions are on the lowest sites that a search of each stress-free phase found. The search for the tetragonal phase leans against forms in which Hf and Zr lose their eighth bond, so such a form can lie lower. The cell's edges are relaxed and its angles held, but for the monoclinic one. Values in r²SCAN, PBEsol, LDA and HSE06 are each relaxed again in that functional, on its own lattice. Gaps are between the last filled and the first empty level on four k-points that include Γ, after a search for lower electronic states. Optical permittivities and Born charges are by perturbation theory, on k-points that our DFT code refines. The ions' harmonic response, the stiffness and the Berry phases are by finite differences on the k-point (¼, ¼, ¼), and in HSE06 on those four points.", "definitions": "Permittivities are relative and at fixed strain, stiffnesses are at fixed field, and piezoelectric constants are the proper ones. All are those of one domain, with no part from moving walls, hopping defects or a change of phase. Axes 1, 2 and 3 are x, y and z, which lie along or near each cell's a, b and c. In the polar phase a is the long axis, and c points along the polarisation as counted from the fluorite structure. The tetragonal phase has a cell like the fluorite's, and its fourfold axis is that of its largest shift, which is usually a. d33f is along c, with the plane across it clamped. A mean is a third of the trace. The effective polar frequency is that at which one vibration with all the Born charges' strength would give the ions' part of the permittivity. The shifts are means along axis 3, for a field or a strain along it, and linearity is tested only there. Coordinations are Hoppe's effective ones.", "known_errors": ["Mean errors of r²SCAN+rVV10 against measurements at room temperature, with marks that were set beforehand: monoclinic and polar fluorites' static permittivity, 17% on 4 values (mark 25%); bulk yttria-stabilised zirconia's static permittivity, 21% on 4 values (mark 20%) and 44% on 1 change with doping, which misses; doped tetragonal and cubic films' static permittivity, 41% on 6 values (mark 25%), which misses; yttria-stabilised zirconia's optical permittivity, 9% on 1 value (mark 10%).", "For HfO2 and its alloys alone, the sizes were off by these amounts: static permittivity −31 to +145% (8 values).", "For ZrO2 and its alloys alone, the sizes were off by these amounts: static permittivity −11 to +27% (6 values); optical permittivity +9% (1 value).", "Laboratories differ by up to about half on these permittivities. Stiffnesses, piezoelectric constants, strained films and uncompensated vacancies weren't checked against measurements.", "Against denser k-meshes, in one or two doped cells, the semilocal permittivities, stiffnesses and e33 moved by 0.2% at most, and the shears' e by under 2%, but the one k-point splits tetragonal HfO2's two equal principal values by up to 6%.", "In 16 polar cells VASP, along our DFT code's patterns of shifts, differed on average by 2.9% in the ions' part of ε33, 3.7% in e33 and 0.6% in C33.", "In 3 doped hafnias, the standard deviation between two or three quasi-random arrangements was 0 to 2% in the monoclinic phase's mean static permittivity, 1 to 5% in the polar one's, 18 to 39% in the tetragonal one's and 7 to 43% in e33.", "In 5 doped zirconias, the standard deviation between two or three quasi-random arrangements was 0 to 1% in the monoclinic phase's mean static permittivity, 1 to 10% in the polar one's, 2 to 7% in the tetragonal one's and 3 to 32% in e33."], "doubts": ["Some of these results are doubtful; see the notes after them."], "phases": {"polar orthorhombic (Pca2₁)": {"mean_static_permittivity": {"r²SCAN+rVV10": 27.2, "r²SCAN": 27.7, "PBEsol": 28.2, "LDA": 26.3, "HSE06": 26.8}, "static_permittivity_11_22_33": {"r²SCAN+rVV10": [19.6, 26.6, 35.4], "r²SCAN": [19.9, 28.1, 35.1], "PBEsol": [21.0, 28.2, 35.4], "LDA": [19.9, 26.3, 32.9], "HSE06": [19.4, 27.1, 33.9]}, "mean_optical_permittivity": {"r²SCAN+rVV10": 4.77, "r²SCAN": 4.74, "PBEsol": 5.19, "LDA": 5.2, "HSE06": 4.44}, "e33_C_per_m2": {"r²SCAN+rVV10": -1.67, "r²SCAN": -1.5, "PBEsol": -1.49, "LDA": -1.34, "HSE06": -1.52}, "e31_C_per_m2": {"r²SCAN+rVV10": -2.18, "r²SCAN": -2.24, "PBEsol": -1.96, "LDA": -1.1, "HSE06": -2.27}, "e32_C_per_m2": {"r²SCAN+rVV10": -1.83, "r²SCAN": -1.73, "PBEsol": -1.73, "LDA": -1.47, "HSE06": -1.67}, "e15_C_per_m2": {"r²SCAN+rVV10": -0.34, "r²SCAN": -0.33, "PBEsol": -0.35, "LDA": -0.17, "HSE06": -0.34}, "e24_C_per_m2": {"r²SCAN+rVV10": 0.9, "r²SCAN": 0.91, "PBEsol": 0.96, "LDA": 1.03, "HSE06": 0.83}, "d33_pm_per_V": {"r²SCAN+rVV10": -2.4, "r²SCAN": -1.7, "PBEsol": -2.0, "LDA": -2.0, "HSE06": -1.8}, "d31_pm_per_V": {"r²SCAN+rVV10": -7.4, "r²SCAN": -7.1, "PBEsol": -6.7, "LDA": -1.8, "HSE06": -7.6}, "d32_pm_per_V": {"r²SCAN+rVV10": -2.2, "r²SCAN": -2.1, "PBEsol": -2.4, "LDA": -2.6, "HSE06": -1.7}, "d15_pm_per_V": {"r²SCAN+rVV10": -8.3, "r²SCAN": -7.9, "PBEsol": -8.5, "LDA": -2.9, "HSE06": -9.4}, "d24_pm_per_V": {"r²SCAN+rVV10": 12.3, "r²SCAN": 12.6, "PBEsol": 14.4, "LDA": 14.1, "HSE06": 11.1}, "d33f_pm_per_V": {"r²SCAN+rVV10": -4.8, "r²SCAN": -3.88, "PBEsol": -4.45, "LDA": -3.44, "HSE06": -3.86}, "C11_C22_C33_GPa": {"r²SCAN+rVV10": [302, 391, 397], "r²SCAN": [278, 387, 393], "PBEsol": [298, 375, 383], "LDA": [349, 400, 407], "HSE06": [267, 393, 397]}, "C23_C13_C12_GPa": {"r²SCAN+rVV10": [135, 91, 124], "r²SCAN": [134, 82, 115], "PBEsol": [133, 95, 124], "LDA": [144, 119, 147], "HSE06": [133, 74, 111]}, "C44_C55_C66_GPa": {"r²SCAN+rVV10": [73, 43, 94], "r²SCAN": [72, 41, 87], "PBEsol": [67, 43, 91], "LDA": [73, 60, 103], "HSE06": [74, 36, 87]}, "Hill_bulk_and_shear_moduli_GPa": {"r²SCAN+rVV10": [194, 84], "r²SCAN": [187, 81], "PBEsol": [191, 80], "LDA": [218, 92], "HSE06": [183, 80]}, "gap_eV": {"r²SCAN+rVV10": 4.07, "r²SCAN": 4.1, "PBEsol": 3.62, "LDA": 3.62, "HSE06": 5.27}, "lattice_constants_A": {"r²SCAN+rVV10": [5.249, 5.0, 5.049], "r²SCAN": [5.272, 5.01, 5.062], "PBEsol": [5.236, 4.997, 5.042], "LDA": [5.184, 4.961, 5.002], "HSE06": [5.264, 5.004, 5.055]}, "what_explains_them_in_r²SCAN+rVV10": {"volume_per_cation_site_A3": 33.13, "density_g_per_cm3": 7.835, "by_element": {"Al": {"coordination": 5.0, "bond_A": 1.897, "bader_charge_e": 2.59, "mean_born_charge_e": 3.34, "shift_against_O_pm_per_MV_per_cm": 1.36, "shift_against_O_pm_per_percent_of_strain": -1.99}, "Hf": {"coordination": 6.5, "bond_A": 2.121, "bader_charge_e": 2.73, "mean_born_charge_e": 5.19, "shift_against_O_pm_per_MV_per_cm": 1.41, "shift_against_O_pm_per_percent_of_strain": -1.04}, "Zr": {"coordination": 6.4, "bond_A": 2.133, "bader_charge_e": 2.69, "mean_born_charge_e": 5.28, "shift_against_O_pm_per_MV_per_cm": 1.25, "shift_against_O_pm_per_percent_of_strain": -1.13}, "Ge": {"coordination": 5.7, "bond_A": 1.899, "bader_charge_e": 2.56, "mean_born_charge_e": 4.4, "shift_against_O_pm_per_MV_per_cm": 1.08, "shift_against_O_pm_per_percent_of_strain": -0.64}, "O": {"coordination": 3.2, "bond_A": 2.1, "bader_charge_e": -1.37, "mean_born_charge_e": -2.59}}, "largest_shear_stress_that_the_held_shape_leaves_GPa": 0.6, "anions'_mean_polar_shift_A": 0.212, "vacancies'_and_guest_anions'_sites": [{"what": "anion vacancy", "bonded_sites": ["Al", "Zr", "Zr"], "nearest_dopant_A": 2.1}], "effective_polar_frequency_per_cm": 274, "ions'_part_of_the_permittivity_33": {"linear": 30.6, "between fields of ±1 MV/cm": 30.6}, "with_the_ions_clamped": {"e33_C_per_m2": 0.52, "C33_GPa": 452}, "ions'_part_of_e33_C_per_m2": {"linear": -2.19, "between strains of ±0.5%": -2.18}}}, "tetragonal (P4₂/nmc)": {"mean_static_permittivity": {"r²SCAN+rVV10": 28.2, "r²SCAN": 29.4, "PBEsol": 29.7, "LDA": 27.7, "HSE06": 28.2}, "static_permittivity's_principal_values": {"r²SCAN+rVV10": [19.7, 31.9, 33.0], "r²SCAN": [19.7, 33.6, 34.7], "PBEsol": [20.8, 32.8, 35.4], "LDA": [19.9, 30.4, 32.9], "HSE06": [19.2, 32.1, 33.3]}, "mean_optical_permittivity": {"r²SCAN+rVV10": 4.75, "r²SCAN": 4.73, "PBEsol": 5.17, "LDA": 5.17, "HSE06": 4.43}, "Hill_bulk_and_shear_moduli_GPa": {"r²SCAN+rVV10": [207, 77]}, "gap_eV": {"r²SCAN+rVV10": 4.42, "r²SCAN": 4.46, "PBEsol": 3.88, "LDA": 3.87, "HSE06": 5.68}, "lattice_constants_A": {"r²SCAN+rVV10": [5.192, 5.047, 5.058], "r²SCAN": [5.214, 5.058, 5.068], "PBEsol": [5.179, 5.042, 5.055], "LDA": [5.125, 5.002, 5.017], "HSE06": [5.204, 5.051, 5.061]}, "share_of_Hf_and_Zr_with_eight_bonds_of_those_that_vacancies_allow": {"r²SCAN+rVV10": 0.47, "r²SCAN": 0.47, "PBEsol": 0.47, "LDA": 0.47, "HSE06": 0.47}, "what_explains_them_in_r²SCAN+rVV10": {"volume_per_cation_site_A3": 33.14, "density_g_per_cm3": 7.833, "by_element": {"Al": {"coordination": 4.1, "bond_A": 1.799, "bader_charge_e": 2.58, "mean_born_charge_e": 3.13, "shift_against_O_pm_per_MV_per_cm": 0.94}, "Hf": {"coordination": 6.5, "bond_A": 2.128, "bader_charge_e": 2.73, "mean_born_charge_e": 5.2, "shift_against_O_pm_per_MV_per_cm": 1.2}, "Zr": {"coordination": 6.6, "bond_A": 2.144, "bader_charge_e": 2.69, "mean_born_charge_e": 5.29, "shift_against_O_pm_per_MV_per_cm": 1.12}, "Ge": {"coordination": 4.8, "bond_A": 1.841, "bader_charge_e": 2.53, "mean_born_charge_e": 4.14, "shift_against_O_pm_per_MV_per_cm": 0.82}, "O": {"coordination": 3.1, "bond_A": 2.096, "bader_charge_e": -1.37, "mean_born_charge_e": -2.58}}, "largest_shear_stress_that_the_held_shape_leaves_GPa": 1.9, "anions'_mean_tetragonal_shift_along_a_b_c_A": [0.31, 0.04, 0.07], "vacancies'_and_guest_anions'_sites": [{"what": "anion vacancy", "bonded_sites": ["Al", "Hf", "Hf", "Zr"], "nearest_dopant_A": 2.1}], "effective_polar_frequency_per_cm": 266, "ions'_part_of_the_permittivity_33": {"linear": 27.9, "between fields of ±1 MV/cm": 28.0}}}, "monoclinic (P2₁/c)": {"mean_static_permittivity": {"r²SCAN+rVV10": 18.4, "r²SCAN": 18.8, "PBEsol": 19.2, "LDA": 18.2, "HSE06": 18.3}, "static_permittivity's_principal_values": {"r²SCAN+rVV10": [15.9, 18.7, 20.5], "r²SCAN": [16.3, 19.2, 21.0], "PBEsol": [16.7, 19.5, 21.3], "LDA": [15.8, 18.5, 20.2], "HSE06": [16.0, 18.6, 20.2]}, "mean_optical_permittivity": {"r²SCAN+rVV10": 4.61, "r²SCAN": 4.58, "PBEsol": 5.0, "LDA": 5.01, "HSE06": 4.29}, "Hill_bulk_and_shear_moduli_GPa": {"r²SCAN+rVV10": [210, 89]}, "gap_eV": {"r²SCAN+rVV10": 4.0, "r²SCAN": 4.07, "PBEsol": 3.57, "LDA": 3.51, "HSE06": 5.25}, "lattice_constants_A": {"r²SCAN+rVV10": [5.309, 5.087, 5.134], "r²SCAN": [5.326, 5.101, 5.143], "PBEsol": [5.295, 5.082, 5.14], "LDA": [5.244, 5.039, 5.105], "HSE06": [5.317, 5.101, 5.134]}, "what_explains_them_in_r²SCAN+rVV10": {"angles_deg": [90.0, 90.0, 98.8], "volume_per_cation_site_A3": 34.25, "density_g_per_cm3": 7.578, "by_element": {"Al": {"coordination": 5.1, "bond_A": 1.911, "bader_charge_e": 2.59, "mean_born_charge_e": 3.39, "shift_against_O_pm_per_MV_per_cm": 0.67}, "Hf": {"coordination": 6.6, "bond_A": 2.12, "bader_charge_e": 2.72, "mean_born_charge_e": 5.11, "shift_against_O_pm_per_MV_per_cm": 0.53}, "Zr": {"coordination": 6.4, "bond_A": 2.124, "bader_charge_e": 2.68, "mean_born_charge_e": 5.2, "shift_against_O_pm_per_MV_per_cm": 0.55}, "Ge": {"coordination": 5.5, "bond_A": 1.907, "bader_charge_e": 2.54, "mean_born_charge_e": 4.43, "shift_against_O_pm_per_MV_per_cm": 0.63}, "O": {"coordination": 3.3, "bond_A": 2.099, "bader_charge_e": -1.36, "mean_born_charge_e": -2.55}}, "largest_shear_stress_that_the_held_shape_leaves_GPa": 0.7, "vacancies'_and_guest_anions'_sites": [{"what": "anion vacancy", "bonded_sites": ["Al", "Hf", "Zr"], "nearest_dopant_A": 2.1}], "effective_polar_frequency_per_cm": 344, "ions'_part_of_the_permittivity_33": {"linear": 14.0, "between fields of ±1 MV/cm": 14.0}}}}, "changes": {"from": "Hf0.5Zr0.5O2, stress-free", "the polar phase's mean static permittivity": {"r²SCAN+rVV10": 4.3, "r²SCAN": 4.1, "PBEsol": 4.0, "LDA": 3.6, "HSE06": 4.1, "methods_agree_on_the_sign": "yes"}, "the polar phase's e33, in C/m²": {"r²SCAN+rVV10": -0.15, "r²SCAN": -0.13, "PBEsol": -0.05, "LDA": 0.27, "HSE06": -0.17, "methods_agree_on_the_sign": "no"}, "the polar phase's d33 with its plane clamped, in pm/V": {"r²SCAN+rVV10": -0.92, "r²SCAN": -0.4, "PBEsol": -0.63, "LDA": 0.72, "HSE06": -0.54, "methods_agree_on_the_sign": "no"}, "the tetragonal phase's mean static permittivity": {"r²SCAN+rVV10": -32.0, "r²SCAN": -47.9, "PBEsol": -33.7, "LDA": -18.5, "HSE06": -34.7, "methods_agree_on_the_sign": "yes"}, "the monoclinic phase's mean static permittivity": {"r²SCAN+rVV10": -0.1, "r²SCAN": 0.0, "PBEsol": -0.2, "LDA": -0.3, "HSE06": 0.2, "methods_agree_on_the_sign": "too close to tell"}}, "r²SCAN+rVV10_structure_of_the_polar_phase": {"cell_A": [[10.498, 0.0, 0.0], [0.0, 10.0, 0.0], [0.0, 0.0, 10.097]], "fractional_positions": {"Al": "0.0042 0.9974 0.9959; 0.4669 0.5047 0.4859", "Hf": "0.9832 0.9918 0.5001; 0.0125 0.7705 0.2416; 0.9926 0.4949 0.4975; 0.0077 0.2445 0.7520; 0.7321 0.7506 0.4981; 0.7395 0.2683 0.5186; 0.5146 0.7384 0.7364; 0.5162 0.7543 0.2471; 0.4726 0.4886 0.0074; 0.5112 0.2631 0.7496; 0.2719 0.9931 0.2476; 0.2354 0.7590 0.9997; 0.2330 0.7608 0.4982; 0.2290 0.2533 0.0013", "Zr": "0.0142 0.7616 0.7537; 0.9808 0.4881 0.9992; 0.0172 0.2524 0.2524; 0.7634 0.9860 0.7575; 0.7529 0.9938 0.2547; 0.7332 0.7412 0.9872; 0.7654 0.4914 0.2609; 0.7246 0.2677 0.9966; 0.4967 0.9924 0.9951; 0.4874 0.9932 0.5053; 0.5204 0.2665 0.2710; 0.2661 0.9892 0.7561; 0.2648 0.4939 0.7435; 0.2617 0.4929 0.2539; 0.2414 0.2578 0.5021", "Ge": "0.7873 0.4983 0.7369", "O": "0.8599 0.8456 0.8684; 0.8854 0.8572 0.6195; 0.8594 0.8549 0.3688; 0.9011 0.9131 0.1173; 0.9292 0.5884 0.8161; 0.8186 0.5883 0.5758; 0.9333 0.5970 0.3240; 0.8181 0.5889 0.0815; 0.8430 0.3722 0.8683; 0.8998 0.3675 0.6289; 0.8661 0.3580 0.3809; 0.8796 0.3386 0.1214; 0.9189 0.0991 0.8690; 0.8323 0.1071 0.6041; 0.9224 0.0955 0.3300; 0.6090 0.8699 0.8678; 0.6379 0.8854 0.6215; 0.6130 0.8942 0.3711; 0.6498 0.8772 0.1197; 0.6841 0.6278 0.8131; 0.5646 0.6438 0.5615; 0.6824 0.6595 0.3207; 0.5649 0.6505 0.0713; 0.5885 0.3677 0.9027; 0.6659 0.3833 0.6692; 0.6083 0.4017 0.4070; 0.6307 0.3926 0.1418; 0.6677 0.1350 0.8498; 0.5775 0.1563 0.5864; 0.6828 0.1611 0.3479; 0.6123 0.1298 0.1086; 0.3627 0.8547 0.8759; 0.3861 0.8539 0.6247; 0.3648 0.8572 0.3735; 0.3973 0.8599 0.1226; 0.4286 0.5887 0.8292; 0.3211 0.5942 0.5650; 0.4321 0.5907 0.3214; 0.3099 0.5905 0.0757; 0.3491 0.3553 0.8724; 0.4038 0.3726 0.6208; 0.3660 0.3644 0.3804; 0.3824 0.3489 0.1293; 0.4296 0.0940 0.8282; 0.3256 0.0963 0.5829; 0.4317 0.0972 0.3328; 0.3304 0.0940 0.0732; 0.1075 0.8990 0.8863; 0.1352 0.8942 0.6279; 0.1115 0.8974 0.3762; 0.1506 0.8840 0.1319; 0.1799 0.6596 0.8236; 0.0713 0.6582 0.5757; 0.1766 0.6621 0.3215; 0.0575 0.6634 0.0661; 0.0995 0.3825 0.8736; 0.1420 0.3886 0.6233; 0.1161 0.3924 0.3744; 0.1304 0.3909 0.1233; 0.1750 0.1530 0.8260; 0.0717 0.1534 0.5771; 0.1839 0.1567 0.3258; 0.0704 0.1411 0.0804"}}, "notes_on_the_results": {"doubts": ["In HSE06 the polar cell lies 25% of the way from the pure phase to the tetragonal phase, so its piezoelectric constants can be far from an undistorted one's.", "The polar phase's softest strain has a modulus of 40 GPa in r²SCAN+rVV10, 40 GPa in r²SCAN, 40 GPa in PBEsol, 59 GPa in LDA and 35 GPa in HSE06, so the constants d that involve it are uncertain.", "In every method the tetragonal cell has distorted with the cell's own period, and only 47% of the Hf and Zr that could have eight bonds keep them. That can halve its permittivity."]}, "run_times": ["one phase's search with PET-MAD, and its r²SCAN+rVV10 relaxations in our DFT code, 6 runs (95 atoms): 1,074 to 5,105 s each on 8 vCPUs (Intel Xeon).", "r²SCAN+rVV10 relaxations and responses to fields and strains, for 3 phases, in our DFT code (95 atoms): 5,491 s on 16 vCPUs (Intel Xeon).", "the phases relaxed again in r²SCAN, in our DFT code, with steps from PET-MAD (95 atoms): 227 s on 8 vCPUs (Intel Xeon).", "r²SCAN relaxations and responses to fields and strains, for 3 phases, in our DFT code (95 atoms): 2,658 s on 16 vCPUs (Intel Xeon).", "the phases relaxed again in PBEsol, in our DFT code, with steps from PET-MAD (95 atoms): 210 s on 8 vCPUs (Intel Xeon).", "PBEsol relaxations and responses to fields and strains, for 3 phases, in our DFT code (95 atoms): 2,105 s on 16 vCPUs (Intel Xeon).", "the phases relaxed again in LDA, in our DFT code, with steps from PET-MAD (95 atoms): 475 s on 8 vCPUs (Intel Xeon).", "LDA relaxations and responses to fields and strains, for 3 phases, in our DFT code (95 atoms): 923 s on 16 vCPUs (AMD EPYC).", "HSE06 relaxations and responses to fields and strains, for 3 phases, in our DFT code (95 atoms): 24,193 s on 16 vCPUs (Intel Xeon)."]}